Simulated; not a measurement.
{"series": "on bare Si(100), with buckled dimers (p(2×2)): AlL₃ dissociates at its bond to L", "what_changes": "the ligand L", "about": "These values are gathered from the members' own records, and the series may have further members that aren't given here. A pair of members is compared in the methods that have both. The methods disagree on it if two put it in opposite orders, each by more than any stated margin, and it's otherwise too close to tell if one is within that margin. Signs are counted likewise. A percentage is null where the mean size is within the margin. Agreement between methods doesn't show that they're right.", "quantities": [{"quantity": "the adsorption energy, in eV", "methods_and_checks": ["Plane-wave PAW DFT on slabs in VASP 6.6.1, with no zero-point terms. A learned potential proposed the structures, r²SCAN+rVV10 converged them, and any other method is a single point on those. This sort of step missed our check against measurements. Against 2 measured activation energies of water's and methanol's sticking on Si(001), with zero-point terms added, r²SCAN+rVV10 was off by 0.45 eV on average (123% of their mean size), and too low in each. On the same structures the error was 0.27 eV (74%) in HSE06-D3(BJ), 0.33 eV (92%) in rev-vdW-DF2, 0.15 eV (40%) in RPBE. An apparent activation energy of sticking is only a rough measure of the saddle's energy from the gas. No precursor was checked. These checks, and any counts of repeated searches, are from calculations in our DFT code, another code. On our DFT code's structures for 81 cases, VASP's barriers and energies differed from that code's by a mean 0.016 eV in r²SCAN+rVV10 (1.4% of their mean size), by 0.009 eV or less in HSE06-D3(BJ) and RPBE (under 1%), and by 0.031 eV in rev-vdW-DF2 (3%). In the 38 quickest of 64 cases that were repeated whole, r²SCAN+rVV10's values differed by a median 0.013 eV (1%). But three of those searches ended with another path or site, and had values up to fourfold, or 1.5 eV, apart. RPBE has no dispersion term, so can put a state that dispersion binds, as it does a large adsorbed molecule, far too high. The methods' agreement is therefore also counted without it."], "members": [{"member": "Cl (monomer)", "note": "Its own record lists a doubt.", "r²SCAN+rVV10": -2.21, "HSE06-D3(BJ)": -2.38, "rev-vdW-DF2": -2.07, "RPBE": -1.37}, {"member": "Et (monomer)", "r²SCAN+rVV10": -1.46, "HSE06-D3(BJ)": -1.52, "rev-vdW-DF2": -1.4, "RPBE": -0.12}], "agreement": {"margin": 0.03, "all methods but RPBE": {"on_each_member's_sign": {"agree": 2, "disagree": 0}, "on_each_pair's_order": {"agree": 1, "disagree": 0}}, "all methods": {"on_each_member's_sign": {"agree": 2, "disagree": 0}, "on_each_pair's_order": {"agree": 1, "disagree": 0}}, "HSE06-D3(BJ) against r²SCAN+rVV10": {"on_each_member's_sign": {"agree": 2, "disagree": 0}, "on_each_pair's_order": {"agree": 1, "disagree": 0}, "mean_difference": -0.115, "mean_absolute_difference_as_percent_of_the_mean_size": 6.3, "mean_absolute_difference_in_changes_between_members_as_percent_of_their_mean_size": 14.7}, "rev-vdW-DF2 against r²SCAN+rVV10": {"on_each_member's_sign": {"agree": 2, "disagree": 0}, "on_each_pair's_order": {"agree": 1, "disagree": 0}, "mean_difference": 0.1, "mean_absolute_difference_as_percent_of_the_mean_size": 5.4, "mean_absolute_difference_in_changes_between_members_as_percent_of_their_mean_size": 10.7}, "RPBE against r²SCAN+rVV10": {"on_each_member's_sign": {"agree": 2, "disagree": 0}, "on_each_pair's_order": {"agree": 1, "disagree": 0}, "mean_difference": 1.09, "mean_absolute_difference_as_percent_of_the_mean_size": 59.4, "mean_absolute_difference_in_changes_between_members_as_percent_of_their_mean_size": 66.7}}}, {"quantity": "the reaction energy, in eV", "methods_and_checks": ["Plane-wave PAW DFT on slabs in VASP 6.6.1, with no zero-point terms. A learned potential proposed the structures, r²SCAN+rVV10 converged them, and any other method is a single point on those. This sort of step missed our check against measurements. Against 2 measured activation energies of water's and methanol's sticking on Si(001), with zero-point terms added, r²SCAN+rVV10 was off by 0.45 eV on average (123% of their mean size), and too low in each. On the same structures the error was 0.27 eV (74%) in HSE06-D3(BJ), 0.33 eV (92%) in rev-vdW-DF2, 0.15 eV (40%) in RPBE. An apparent activation energy of sticking is only a rough measure of the saddle's energy from the gas. No precursor was checked. These checks, and any counts of repeated searches, are from calculations in our DFT code, another code. On our DFT code's structures for 81 cases, VASP's barriers and energies differed from that code's by a mean 0.016 eV in r²SCAN+rVV10 (1.4% of their mean size), by 0.009 eV or less in HSE06-D3(BJ) and RPBE (under 1%), and by 0.031 eV in rev-vdW-DF2 (3%). In the 38 quickest of 64 cases that were repeated whole, r²SCAN+rVV10's values differed by a median 0.013 eV (1%). But three of those searches ended with another path or site, and had values up to fourfold, or 1.5 eV, apart. RPBE has no dispersion term, so can put a state that dispersion binds, as it does a large adsorbed molecule, far too high. The methods' agreement is therefore also counted without it."], "members": [{"member": "Cl (monomer)", "note": "Its own record lists a doubt.", "r²SCAN+rVV10": -2.3, "HSE06-D3(BJ)": -2.44, "rev-vdW-DF2": -2.15, "RPBE": -1.37}, {"member": "Et (monomer)", "r²SCAN+rVV10": -3.32, "HSE06-D3(BJ)": -3.41, "rev-vdW-DF2": -3.11, "RPBE": -1.71}, {"member": "Me (monomer)", "r²SCAN+rVV10": -2.86, "HSE06-D3(BJ)": -2.89, "rev-vdW-DF2": -2.64, "RPBE": -1.83}], "agreement": {"margin": 0.03, "all methods but RPBE": {"on_each_member's_sign": {"agree": 3, "disagree": 0}, "on_each_pair's_order": {"agree": 3, "disagree": 0}}, "all methods": {"on_each_member's_sign": {"agree": 3, "disagree": 0}, "on_each_pair's_order": {"agree": 2, "disagree": 1}}, "HSE06-D3(BJ) against r²SCAN+rVV10": {"on_each_member's_sign": {"agree": 3, "disagree": 0}, "on_each_pair's_order": {"agree": 3, "disagree": 0}, "mean_difference": -0.0867, "mean_absolute_difference_as_percent_of_the_mean_size": 3.1, "mean_absolute_difference_in_changes_between_members_as_percent_of_their_mean_size": 10.8}, "rev-vdW-DF2 against r²SCAN+rVV10": {"on_each_member's_sign": {"agree": 3, "disagree": 0}, "on_each_pair's_order": {"agree": 3, "disagree": 0}, "mean_difference": 0.193, "mean_absolute_difference_as_percent_of_the_mean_size": 6.8, "mean_absolute_difference_in_changes_between_members_as_percent_of_their_mean_size": 6.9}, "RPBE against r²SCAN+rVV10": {"on_each_member's_sign": {"agree": 3, "disagree": 0}, "on_each_pair's_order": {"agree": 2, "disagree": 1}, "mean_difference": 1.19, "mean_absolute_difference_as_percent_of_the_mean_size": 42.1, "mean_absolute_difference_in_changes_between_members_as_percent_of_their_mean_size": 66.7}}}]}